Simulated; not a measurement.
{"reaction": "[RuO(H₂O)₅]²⁺ + NH₃ ⇌ [RuO(NH₃)(H₂O)₄]²⁺ + H₂O", "what": "Exchange of hydroxide, oxide or water for NH₃, to give Ru(IV) with 1 × ammonia, at a net charge of +2", "ligand": {"name": "ammonia", "as_a_neutral_molecule": "NH₃", "SMILES_without_its_movable_protons,_and_with_its_donors_numbered": "[NH3:1]"}, "about": "An equilibrium in water at 25 °C and infinite dilution, of the sort that decides what wet etches, cleans and polishes dissolve and keep in solution. A complex here has one central atom, and is given in its lowest form found, with whatever number of bound waters that has. Ions and ligands are crossed to fill series, so many of these species would really precipitate, polymerise or react further, or form too slowly to be seen, and none of that is considered.", "series": ["Exchange of hydroxide, oxide or water for NH₃, to give M(IV) with 1 × ammonia, at a net charge of +2", "Exchange of hydroxide, oxide or water for L, with a charge of 0, to give Ru(IV) with 1 × L, at a net charge of +2", "Exchange of hydroxide, oxide or water for NH₃, to give Ru(IV) with n × ammonia, at a net charge of +2", "Exchange of hydroxide, oxide or water for NH₃, to give Ru(IV) with 1 × ammonia, at a net charge of q"], "method": {"solvent": "There are two models of the water, both inside a continuum. The fuller one gives each solute 12 explicit outer waters, beyond any that are bound to its centre. The other has no outer waters. The continuum has no hydrogen bonds, and hydrates small or highly charged ions too weakly, so without outer waters a reaction that neutralises charge is often too favourable by many powers of ten.", "structures": "The learned potential OrbMol-v2, with a cheap continuum and corrections from DFT, searched the number of bound waters, the donors, the protons' places, the shape and the conformation. The lowest forms were then relaxed in B3LYP-D4 by PySCF, in C-PCM water with SMD's radii, with def2-SVP on H to F, def2-TZVP on heavier atoms (less the main groups' f functions), and diffuse functions on N, chalcogens and halogens. They were ranked by their free energy in ωB97M-V, the main method, less 8 kJ/mol for each bound water, which is our estimate of its gain from outer waters. The lowest was given outer waters, as were any close second and any likely form with one or two more bound waters, which may last only among outer ones. The lowest of those was then taken, by that method and the potential's vibrations, or by DFT's own where those were in doubt. It's used in every method. The model with no outer waters uses the form from which that cluster was begun, which needn't be its own lowest. Except under its clusters, a species is described below as it is with no outer waters.", "outer_waters": "The learned potential searched about 250 arrangements of the outer waters on that form, and B3LYP-D4 relaxed the whole of the likeliest cluster in which the solute keeps its protons and ligands. Its vibrations are from one-sided differences of DFT's forces, less the potential's estimate of their anharmonic error. A solute X has the chemical potential of X(H₂O)₁₂, less that of (H₂O)₁₂ at a twelfth of the liquid's concentration. One minimum so stands for the liquid's many arrangements. Bound waters may come off as it relaxes, which leaves more than 12 outer ones, and those further ones are subtracted at water's own chemical potential. The solute's conformation isn't searched again among the waters, so it may keep an inner hydrogen bond that they would really open. A free ligand, or an ion with only water's ligands, usually has the mean of two or three independent searches. Any CCSD(T) value with outer waters is ωB97M-V's, plus what CCSD(T) changes in the reaction without them, in which each proton is for this counted as H₃O⁺ less H₂O. There is none if a species has another form among the waters.", "free_energies": "All methods share the terms for nuclear motion: a rigid rotor with B3LYP-D4's unscaled harmonic vibrations, from differences of its forces, with Grimme's free-rotor entropy for modes under about 100 cm⁻¹. Small imaginary wavenumbers, which waters' nearly free turns often give, count as real. The terms include the spin's multiplicity and the symmetry number, which for a complex and its clusters is that of its donors on the nearest ideal polyhedron, halved if it's chiral and its ligand isn't. A linear complex has the whole molecule's, if that is larger. Other forms, conformers and orbital degeneracy aren't counted. Solutes are at 1 mol/L, and water is the pure liquid.", "energies": "Final energies are single points by PySCF, in the def2-TZVPD basis with density fitting, in SMD's continuum of water at 25 °C, with SMD18's radii for Br and I and at least 2 Å for each metal. Elements past Kr have def2's scalar-relativistic core potentials, and there is no other relativity, no spin–orbit coupling and no counterpoise correction. The second continuum is C-PCM, with 1.2 times the van der Waals radii (1.32 Å for H, and at least 2.4 Å for metals) and no surface tensions. The values in a vacuum are on the same structures. There most ions with two or more negative charges don't bind their last electrons, which only the basis holds in. Open shells are unrestricted. Several fillings of the centre's open shell were tried where its levels lie close. ", "water": "With outer waters, a water molecule's chemical potential is the step from (H₂O)₁₂ to (H₂O)₁₃, by the means of about 16 searches of each. Without them, it's that of one molecule in the continuum, at 55.34 mol/L.", "properties": "Charges, spins and Wiberg's bond orders are of ωB97M-V's orbitals in SMD, in intrinsic atomic orbitals that are built on the free atoms' Hartree–Fock orbitals. The frontier levels are that calculation's too, where the lowest empty one is often a diffuse state, and the dipole is about the centre of mass.", "tests": "Of 464 species that were searched again with twice the starts, 13 came out over 14 kJ/mol lower with outer waters, which is 2.5 powers of ten in a constant, and 13 as much higher. The largest fall was 25 kJ/mol. Of 925 searches of outer waters on ions that had several, 1 ended over 25 kJ/mol above their middle one, or the lower of two. Such a stray is left out, but wouldn't be noticed in a complex with a ligand, which nearly always has only one. In 189 reactions with no outer waters, ωB97M-V/def2-QZVPPD was 2.9 kJ/mol from the main method on average (4.2% of their free energies' mean size). In 189 reactions with no outer waters, ωB97M-V by Psi4 was 0.9 kJ/mol from the main method on average (1.3% of their free energies' mean size).", "runs": "The runs below include those on rival forms, whose warnings needn't apply to the forms that are used."}, "results": [{"model": "with 12 outer waters", "equation": "[RuO(H₂O)₅]²⁺ + NH₃ ⇌ [RuO(NH₃)(H₂O)₄]²⁺ + H₂O", "known_error": "We found too few measured constants of this sort to check it. As a rough guide, this is the check of our binding constants. Against 553 binding constants that were measured, or follow from measured constants, ωB97M-V's values with 12 outer waters were 2.5 powers of ten off on average (50% of their mean size), with a mean error of +1.8.", "scatter": "Independent searches of one solute's outer waters scatter by about 6 kJ/mol, which here is a standard deviation of about 1.3 in the value.", "log₁₀ K of exchange": {"ωB97M-V": 9.0, "PBE0-D3(BJ)": 9.2, "r²SCAN-D4": 8.8}, "agreement": "The 3 methods agree in sign, and span 0.4, or 4% of ωB97M-V's value. They share the structures and the model of the water, whose errors aren't in that spread."}, {"model": "with no outer waters", "equation": "[RuO(H₂O)₅]²⁺ + NH₃ ⇌ [RuO(NH₃)(H₂O)₄]²⁺ + H₂O", "known_error": "We found too few measured constants of this sort to check it. As a rough guide, this is the check of our binding constants. Against 553 binding constants that were measured, or follow from measured constants, ωB97M-V's values with no outer waters were 9.3 powers of ten off on average (185% of their mean size), with a mean error of +9.3.", "log₁₀ K of exchange": {"ωB97M-V": 12.3, "PBE0-D3(BJ)": 13.5, "r²SCAN-D4": 12.8, "LC-ωPBE-D3(BJ)": 13.4}, "agreement": "The 4 methods agree in sign, and span 1.2, or 10% of ωB97M-V's value. They share the structures and the model of the water, whose errors aren't in that spread.", "in_another_continuum": {"ωB97M-V in C-PCM": 13.4}}], "free_energy's_parts_kJ_per_mol": {"ωB97M-V energy in a vacuum": -99.9, "ωB97M-V SMD solvation": 21.6, "B3LYP-D4 nuclear motion, with spin and symmetry": 8.1, "total with no outer waters": -70.1, "ωB97M-V change to the model with outer waters": 18.8, "total with 12 outer waters": -51.3}, "species": [{"species": "[RuO(H₂O)₅]²⁺", "spin": "triplet", "spins_tried": ["triplet", "singlet"], "ωB97M-V_⟨S²⟩": 2.01, "coordination_number": 6, "shape": "octahedral", "opposite_each_other": ["H₂O and H₂O", "H₂O and H₂O", "H₂O and O"], "bonds_to_the_centre": [{"donor": "O", "B3LYP-D4_lengths_Å": [1.739], "ωB97M-V_bond_orders": [1.69]}, {"donor": "H₂O", "B3LYP-D4_lengths_Å": [2.076, 2.076, 2.078, 2.091, 2.196], "ωB97M-V_bond_orders": [0.34, 0.34, 0.34, 0.34, 0.2]}], "ωB97M-V_charges_e": {"Ru": 1.47, "O": -0.54, "H₂O, on average": 0.21}, "ωB97M-V_spin_on_the_centre": 1.12, "most_positive_proton": {"on": "O", "ωB97M-V_charge_e": 0.452, "B3LYP-D4_bond_length_Å": 0.975}, "ωB97M-V_levels_eV": {"highest filled": -9.931, "lowest empty": -0.83}, "ωB97M-V_dipole_D": 15.34, "ωB97M-V_SMD_solvation_energy_kJ_per_mol": -1058.1, "B3LYP-D4_zero_point_energy_kJ_per_mol": 345.3, "symmetry_number": 4, "searched": {"relaxations by the learned potential": 660, "constitutions ranked by DFT": 24, "forms that DFT began to relax": 22}, "other_forms": [{"form": "[Ru(OH)₂(H₂O)₄]²⁺", "spin": "singlet", "shape": "octahedral", "donors": {"H₂O": 4, "OH": 2}, "free_energy_above_it_with_no_outer_waters_kJ_per_mol": {"ωB97M-V": 20.2, "PBE0-D3(BJ)": 24.0, "r²SCAN-D4": 16.7, "LC-ωPBE-D3(BJ)": 29.3}}], "its_clusters_with_outer_waters": [{"hydrogen_bonds_given_to_the_outer_waters": 10, "hydrogen_bonds_taken_from_them": 1, "ωB97M-V_charge_on_them_e": 0.78, "B3LYP-D4_bonds_to_the_centre_Å": {"O": [1.746], "H₂O": [2.077, 2.08, 2.082, 2.084, 2.206]}, "ωB97M-V_chemical_potential_less_that_with_no_outer_waters_kJ_per_mol": -70.3}, {"hydrogen_bonds_given_to_the_outer_waters": 10, "hydrogen_bonds_taken_from_them": 2, "ωB97M-V_charge_on_them_e": 0.77, "B3LYP-D4_bonds_to_the_centre_Å": {"O": [1.747], "H₂O": [2.081, 2.082, 2.084, 2.084, 2.198]}, "ωB97M-V_chemical_potential_less_that_with_no_outer_waters_kJ_per_mol": -72.7}, {"hydrogen_bonds_given_to_the_outer_waters": 10, "hydrogen_bonds_taken_from_them": 1, "ωB97M-V_charge_on_them_e": 0.75, "B3LYP-D4_bonds_to_the_centre_Å": {"O": [1.746], "H₂O": [2.072, 2.078, 2.081, 2.096, 2.2]}, "ωB97M-V_chemical_potential_less_that_with_no_outer_waters_kJ_per_mol": -65.3}]}, {"species": "NH₃", "spin": "singlet", "most_positive_proton": {"on": "N", "ωB97M-V_charge_e": 0.304, "B3LYP-D4_bond_length_Å": 1.023}, "ωB97M-V_most_negative_donor's_charge_e": -0.91, "ωB97M-V_levels_eV": {"highest filled": -10.225, "lowest empty": 1.528}, "ωB97M-V_dipole_D": 2.06, "ωB97M-V_SMD_solvation_energy_kJ_per_mol": -13.8, "B3LYP-D4_zero_point_energy_kJ_per_mol": 88.7, "symmetry_number": 3, "searched": {"relaxations by the learned potential": 88, "constitutions ranked by DFT": 1, "forms that DFT began to relax": 1}, "its_clusters_with_outer_waters": [{"hydrogen_bonds_given_to_the_outer_waters": 0, "hydrogen_bonds_taken_from_them": 1, "ωB97M-V_charge_on_them_e": -0.11, "ωB97M-V_chemical_potential_less_that_with_no_outer_waters_kJ_per_mol": 13.4}, {"hydrogen_bonds_given_to_the_outer_waters": 0, "hydrogen_bonds_taken_from_them": 1, "ωB97M-V_charge_on_them_e": -0.12, "ωB97M-V_chemical_potential_less_that_with_no_outer_waters_kJ_per_mol": 7.4}, {"hydrogen_bonds_given_to_the_outer_waters": 1, "hydrogen_bonds_taken_from_them": 1, "ωB97M-V_charge_on_them_e": -0.1, "ωB97M-V_chemical_potential_less_that_with_no_outer_waters_kJ_per_mol": 12.0}]}, {"species": "[RuO(NH₃)(H₂O)₄]²⁺", "spin": "triplet", "spins_tried": ["triplet", "singlet"], "ωB97M-V_⟨S²⟩": 2.011, "coordination_number": 6, "shape": "octahedral", "opposite_each_other": ["H₂O and H₂O", "H₂O and NH₃", "H₂O and O"], "bonds_to_the_centre": [{"donor": "NH₃", "B3LYP-D4_lengths_Å": [2.075], "ωB97M-V_bond_orders": [0.49]}, {"donor": "O", "B3LYP-D4_lengths_Å": [1.742], "ωB97M-V_bond_orders": [1.67]}, {"donor": "H₂O", "B3LYP-D4_lengths_Å": [2.086, 2.087, 2.131, 2.202], "ωB97M-V_bond_orders": [0.34, 0.33, 0.28, 0.2]}], "ωB97M-V_charges_e": {"Ru": 1.42, "NH₃": 0.35, "O": -0.56, "H₂O, on average": 0.2}, "ωB97M-V_spin_on_the_centre": 1.14, "most_positive_proton": {"on": "O", "ωB97M-V_charge_e": 0.451, "B3LYP-D4_bond_length_Å": 0.974}, "ωB97M-V_levels_eV": {"highest filled": -9.771, "lowest empty": -0.73}, "ωB97M-V_dipole_D": 14.15, "ωB97M-V_SMD_solvation_energy_kJ_per_mol": -1019.5, "B3LYP-D4_zero_point_energy_kJ_per_mol": 380.8, "symmetry_number": 1, "searched": {"relaxations by the learned potential": 264, "constitutions ranked by DFT": 13, "forms that DFT began to relax": 14}, "other_forms": [{"form": "[Ru(NH₃)(OH)₂(H₂O)₃]²⁺", "spin": "singlet", "shape": "octahedral", "donors": {"NH₃": 1, "OH": 2, "H₂O": 3}, "free_energy_above_it_with_no_outer_waters_kJ_per_mol": {"ωB97M-V": 27.1, "PBE0-D3(BJ)": 31.3, "r²SCAN-D4": 24.7, "LC-ωPBE-D3(BJ)": 36.0}}], "B3LYP-D4_harmonic_wavenumbers_cm⁻¹": "55i 50 63 114 134 148 155 176 202 208 224 236 264 273 338 385 425 426 459 496 552 588 610 635 752 776 806 878 889 899 1307 1572 1580 1585 1619 1632 1653 3429 3533 3538 3703 3708 3720 3726 3773 3777 3793 3801", "B3LYP-D4_atoms_Å": "Ru 0.000 0.000 0.000; N 1.885 0.817 -0.294; H 2.525 0.558 0.465; H 2.309 0.492 -1.170; H 1.859 1.841 -0.332; O -0.615 0.735 -1.454; O -1.875 -0.908 0.448; O 0.806 -0.943 1.820; O 0.602 -1.714 -1.028; O -0.534 1.651 1.158; H 0.307 -1.714 2.139; H -2.241 -0.672 1.319; H -0.054 -2.434 -1.040; H 1.431 -2.113 -0.708; H -1.380 1.551 1.633; H 0.121 1.914 1.830; H 0.901 -0.353 2.588; H -1.886 -1.880 0.409", "its_clusters_with_outer_waters": [{"hydrogen_bonds_given_to_the_outer_waters": 9, "hydrogen_bonds_taken_from_them": 1, "ωB97M-V_charge_on_them_e": 0.64, "B3LYP-D4_bonds_to_the_centre_Å": {"NH₃": [2.092], "O": [1.75], "H₂O": [2.082, 2.083, 2.121, 2.193]}, "ωB97M-V_chemical_potential_less_that_with_no_outer_waters_kJ_per_mol": -48.8}], "the_first_cluster's_B3LYP-D4_atoms_Å": "Ru 0.000 0.000 0.000; N 1.544 1.275 -0.606; H 2.337 1.282 0.045; H 1.907 1.005 -1.524; H 1.214 2.241 -0.687; O -0.920 0.470 -1.413; O -1.534 -1.311 0.655; O 1.081 -0.654 1.793; O 0.969 -1.575 -0.956; O -0.776 1.517 1.197; H 1.358 -1.607 1.829; H -1.876 -1.033 1.544; H 0.619 -2.441 -0.603; H 1.947 -1.546 -0.747; H -1.381 1.123 1.887; H -0.048 1.996 1.686; H 0.646 -0.497 2.680; H -1.201 -2.245 0.698; O 1.639 1.688 5.032; H 1.407 2.276 5.767; H 1.455 2.197 4.206; O 3.351 0.818 1.805; H 3.810 0.835 2.678; H 2.584 0.213 1.937; O 3.568 -1.270 -0.349; H 4.053 -2.070 -0.096; H 3.690 -0.648 0.395; O 1.306 2.666 2.473; H 1.461 3.602 2.270; H 2.115 2.187 2.175; O 4.268 0.996 4.413; H 4.501 0.153 4.831; H 3.373 1.218 4.763; O 1.716 -3.233 2.284; H 2.628 -3.545 2.186; H 1.519 -3.248 3.252; O 1.003 -2.996 4.940; H 0.324 -3.615 5.252; H 1.722 -3.065 5.589; O -0.169 -3.590 0.356; H -0.432 -4.494 0.059; H 0.480 -3.685 1.090; O -2.178 0.014 2.878; H -3.033 0.171 3.345; H -1.485 -0.168 3.556; O 0.097 -0.446 4.263; H 0.411 -1.302 4.628; H 0.625 0.271 4.688; O -4.608 0.466 4.062; H -4.907 -0.256 4.638; H -4.631 1.254 4.628; O -0.968 -6.045 -0.560; H -0.239 -6.652 -0.764; H -1.523 -6.534 0.068"}], "run_times": ["a search by a learned potential (OrbMol-v2, with a cheap continuum), with single points by B3LYP-D4 in C-PCM water in PySCF, 5 runs (3 to 20 atoms): 18 to 328 s each on 8 vCPUs (AMD EPYC, Intel Xeon).", "relaxation of the likeliest forms by B3LYP-D4 in C-PCM water, in PySCF, 6 runs (17 to 21 atoms): 481 to 1,141 s each on 8 vCPUs (AMD EPYC, Intel Xeon).", "a search by a learned potential (OrbMol-v2, with a cheap continuum), with single points and forces by B3LYP-D4 in C-PCM water in PySCF, 4 runs (17 to 21 atoms): 139 to 230 s each on 8 vCPUs (AMD EPYC, Intel Xeon).", "relaxation of the likeliest forms by B3LYP-D4 in C-PCM water, in PySCF, 2 runs (3 to 4 atoms): 17 to 23 s each on 4 vCPUs (AMD EPYC).", "vibrations by B3LYP-D4 in C-PCM water, in PySCF, 2 runs (3 to 4 atoms): 5 to 7 s each on 4 vCPUs (AMD EPYC).", "def2-TZVPD single points in PySCF, in four functionals in SMD water, and in ωB97M-V also in C-PCM and a vacuum, 19 runs (3 to 18 atoms): 11 to 755 s each on 4 vCPUs (AMD EPYC, Intel Xeon).", "vibrations by B3LYP-D4 in C-PCM water, in PySCF, 4 runs (17 to 18 atoms): 208 to 312 s each on 16 vCPUs (AMD EPYC, Intel Xeon).", "a search of outer waters by a learned potential (OrbMol-v2, with a cheap continuum), 7 runs (40 to 54 atoms): 514 to 1,242 s each on 32 vCPUs (AMD EPYC, Intel Xeon).", "relaxation with outer waters by B3LYP-D4 in C-PCM water, in PySCF, 7 runs (40 to 54 atoms): 252 to 1,112 s each on 16 vCPUs (AMD EPYC, Intel Xeon).", "vibrations with outer waters by B3LYP-D4 in C-PCM water, in PySCF, 15 runs (40 to 54 atoms): 763 to 3,653 s each on 32 vCPUs (AMD EPYC, Intel Xeon).", "def2-TZVPD single points in PySCF, in three functionals in SMD water, 4 runs (53 to 54 atoms): 1,733 to 2,564 s each on 16 vCPUs (AMD EPYC).", "def2-TZVPD single points in PySCF, in three functionals in SMD water, 3 runs (40 atoms): 663 to 699 s each on 8 vCPUs (AMD EPYC)."]}